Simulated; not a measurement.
{"formula": "AgHg2BSe4", "space_group": "I-4", "property": "refractive index and optical absorption", "method": {"name": "r²SCAN+rVV10 by independent particles, moved to HSE06's gap, without excitons, local fields, phonons or spin–orbit coupling", "program": "dft"}, "notes": ["The remaining notes are on the crystal's structure and ground state.", "r²SCAN+rVV10 puts Cu's and Ag's filled d levels too high, so such a compound's gap is typically 0.6 to 1.1 eV too narrow, and can close.", "With spin–orbit coupling a gap in r²SCAN+rVV10 is usually too narrow, so it needn't be nearer the real one than the gap without."], "caution": "Some of these results are doubtful; see the notes after them.", "structure": {"cell": {"a": 5.777, "c": 11.376}, "sites": [["Ag", "2a", 0, 0, 0], ["Hg", "2b", 0, 0, 0.5], ["Hg", "2c", 0, 0.5, 0.25], ["B", "2d", 0, 0.5, 0.75], ["Se", "8g", 0.1994, 0.2916, 0.8583]], "relaxed_in": "r²SCAN+rVV10", "starting_structure": "a calculated one from the Alexandria database"}, "values": {"refractive_index_at_589_nm": null, "onset_of_direct_absorption_at_1_per_μm_eV": null}, "ground_state": {"method": "r²SCAN+rVV10", "program": "dft", "energy_above_hull_meV_per_atom": 49, "magnetic_order": "none"}, "notes_on_the_results": {"notes": ["The unshifted direct gap is under 0.15 eV. The dipoles grow as one over that gap, and a shift doesn't shrink them, so the absorption near the edge can be far too high. So none of the figures in these notes is given as a value.", "Optical spectrum by independent particles, in the DFT code with r²SCAN+rVV10, without excitons, local fields, phonons or spin–orbit coupling. Every transition is moved up by 0.56 eV, which makes the least direct gap 0.67 eV, as in HSE06. That is also its band gap.", "The transition across r²SCAN+rVV10's least direct gap, at Γ, is allowed: its Kane energy 2|p|²/m is 4.65 eV, as a mean over polarisations (7.0 across c and 0.00 along c). That is summed over the 2 transitions within about 0.03 eV of the lowest.", "Averaged over polarisations, absorption reaches 1 per μm (10⁴ cm⁻¹) at 0.68 eV, which is 0.01 eV above the band gap of 0.67 eV, and 10 per μm at 1.97 eV. At 589 nm (2.10 eV) it is 12 per μm.", "Some polarisation reaches 1 per μm at 0.67 eV, and at 0.97 eV all of them do, a spread of 0.30 eV. By axis, it is first reached at 0.67 eV across c and 0.97 eV along c.", "Up to 8 eV, the mean ε₂ has peaks of 10 at 2.9 eV and 7.7 at 5.4 eV.", "With the ions held, the mean permittivity is 10.36 in the static limit, for a long-wave index of 3.22 and a birefringence of 0.258. At 589 nm the mean refractive index is 3.49 (3.57 across c and 3.31 along c), with a birefringence of 0.261. That photon's energy lies above the direct gap, so the index there is the real part of a complex one, and can change fast with the wavelength. The mean index rises by 0.3457 from 656 to 486 nm, for an Abbe number of 7.2, which doesn't count, since the crystal absorbs at or near those wavelengths.", "Sunlight (AM1.5G) offers 61.1 mA/cm² above the band gap of 0.67 eV, of which a film 500 nm thick on a mirror, with no reflection at its front, absorbs 59.6. With only the radiative loss of a perfect absorber with that gap, the film's efficiency would be 21.6%.", "The shift exceeds the gap that it corrects, so the strength of the absorption near the edge is uncertain. Local fields, which are strong in a molecule or a molecular ion, would lower the index most along its bonds, and can halve the birefringence. If p, d or f levels of Hg form a band edge, spin–orbit coupling mixes them, which can shrink the spread between polarisations."], "on_the_method": {"known_error": "Our tests don't cover a spectrum that fails its checks."}}, "run_times": {"this_property": ["HSE06 single point with band energies, 2 runs (8 atoms, 75 k-points): 31 s (bands at 2 k-points) and 33 s (bands at 3 k-points) on 16 vCPUs (AMD EPYC).", "HSE06 single point (8 atoms, 75 k-points): 37 s on 16 vCPUs (AMD EPYC).", "r²SCAN+rVV10 single point with independent-particle optics, 2 runs (8 atoms, 200 k-points): 38 s (1 k-point for the optics, 11 empty bands) and 20 min (36 empty bands) on 4 vCPUs (AMD EPYC).", "Together these used 1.8 vCPU-hours."]}}